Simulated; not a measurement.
{"formula": "TmTi2Ga4", "space_group": "I4/mmm", "property": "magnetic moments under pressure", "method": {"name": "r²SCAN, from cells of slightly less and more volume with the shape and atoms relaxed, at 0 K", "program": "our DFT code", "known_error": "In our tests of r²SCAN on three strongly magnetic metals, the net moment's fall with pressure was within 12% of the measured one in two of them, but three times too small in YFe₂, and in 29 crystals whose d ln m/d ln V was 1 or more, another meta-GGA found no magnetic order in half, and typically differed by a factor of two in the rest; none of those tests used our PAW files with 4f in the core."}, "notes": ["Those differ slightly, which adds to the error of any difference between the runs, and can by itself fail a check.", "The remaining notes are on the crystal's structure and ground state.", "Tm is calculated as trivalent, with its 4f electrons held in the core, so their moment and levels are left out. Its PAW file is pslibrary's, regenerated with an added f projector that was set by agreement with VASP.", "r²SCAN can give a metal moments that are too large, or that the real one lacks, and can choose the wrong order."], "structure": {"cell": {"a": 6.636, "c": 5.524}, "sites": [["Tm", "2a", 0, 0, 0], ["Ti", "4d", 0, 0.5, 0.25], ["Ga", "8h", 0.3047, 0.3047, 0]], "relaxed_in": "r²SCAN", "starting_structure": "a calculated one from the Materials Project"}, "values": {"log_moment_slope_with_log_volume": 1.27, "hydrostatic_bulk_modulus_GPa": 103}, "ground_state": {"method": "r²SCAN", "program": "our DFT code", "energy_above_hull_meV_per_atom": 1, "magnetic_order_without_4f_moments": "antiferromagnetic"}, "notes_on_the_results": {"notes": ["With 2% less and more volume (steps of 0.02 in ln V), and the shape and atoms relaxed, in the same magnetic order, the pressure changes by +2.13 and −1.99 GPa, which is a bulk modulus of 103 GPa. Each 1% of volume changes a by 0.29% and c by 0.42%.", "The integral of the spin density's size, which is 0.31 μB per atom, changes by −2.48% when squeezed and by +2.60% when stretched, so d ln m/d ln V is 1.27."]}, "run_times": {"this_property": ["Our DFT code, r²SCAN relaxation in a fixed cell, 3 runs (14 atoms, 360 k-points, spin-polarised): from 28 s to 40 s (both of those: 2 steps) on 16 vCPUs (AMD EPYC), summing to 1.7 min.", "Our DFT code, r²SCAN relaxation in a fixed cell, 2 runs (14 atoms, 360 k-points, spin-polarised, 2 steps): 47 to 70 s each on 16 vCPUs (AMD EPYC).", "Together these used 58 vCPU-minutes."]}}